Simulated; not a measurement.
{"formula": "Gd3GaCl3", "space_group": "Pm-3m", "property": "magnetic ground state among collinear orders", "method": {"name": "r²SCAN+rVV10", "program": "dft", "known_error": "On compounds whose moments are Gd's in our tests, it told rightly whether a magnet has a net moment or is an antiferromagnet in 74 of 88, and gave a net moment to 14 of the 68 antiferromagnets. Its competing phases and elements may have used any of our builds. Put on one zero, their energies agreed within 0.13 meV per atom in nine of ten, but about one magnetic run in fifty ended in another state."}, "notes": ["The moments are spins alone, and a site's is that within a sphere whose radius is about 0.4 of its atom's shortest bond.", "Without a U, r²SCAN+rVV10 can turn an insulating oxide or halide with moments into a metal."], "caution": "Some of these results are doubtful; see the notes after them.", "values": {"magnetic_order": "antiferromagnetic", "kind_of_order_is_decided_in_this_method": true, "net_moment_μB_per_formula_unit": 0.0, "site_moments_μB": {"Gd": [7.07, -7.07, 7.04, -7.04]}, "list_of_orders": [{"order": "the ground state's order (spins opposed in 2/3 of the Gd–Gd pairs at 4.00 Å, 1/3 of the other Gd–Gd pairs at 5.66 Å and 1/3 of the bridged Gd–Gd pairs at 5.66 Å)", "energy_meV_per_magnetic_atom": -29}, {"order": "spins opposed in half of the Gd–Gd pairs at 4.00 Å, all of the other Gd–Gd pairs at 5.66 Å and all of the bridged Gd–Gd pairs at 5.66 Å", "energy_meV_per_magnetic_atom": -28}, {"order": "spins opposed in 2/3 of the Gd–Gd pairs at 4.00 Å, none of the other Gd–Gd pairs at 5.66 Å and none of the bridged Gd–Gd pairs at 5.66 Å", "energy_meV_per_magnetic_atom": -18.6}, {"order": "parallel spins", "energy_meV_per_magnetic_atom": 0}]}, "structure": {"cell": {"a": 5.656}, "sites": [["Gd", "3c", 0, 0.5, 0.5], ["Ga", "1b", 0.5, 0.5, 0.5], ["Cl", "3d", 0.5, 0, 0]], "relaxed_in": "r²SCAN+rVV10", "starting_structure": "a calculated one from the Alexandria database"}, "ground_state": {"method": "r²SCAN+rVV10", "program": "dft", "energy_above_hull_meV_per_atom": 8}, "notes_on_the_results": {"notes": ["By their coarse meshes of k-points, the list's energies can be several meV off.", "Spins are opposed in 2/3 of the Gd–Gd pairs at 4.00 Å and in 1/3 at 5.66 Å. The pairs that Cl bridges at over 140° are Gd–Cl–Gd at 5.66 Å (180°), 1/3 opposed.", "This is the lowest state found from five collinear starts. The list's distances and energies, per Gd, are from rougher runs with fewer k-points, on the structure relaxed from parallel spins. With the full k-points, and relaxed only where that promised a gain, this state lies 33 meV per Gd below parallel spins. Relaxing this order promised next to no gain, so its structure is the one to which the parallel start relaxed. The list leaves out further states, from −12.9 up.", "r²SCAN+rVV10 can choose the wrong magnetic order in a metal."]}}